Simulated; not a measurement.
{"formula": "La2Zn3Ge", "space_group": "Pmm2", "property": "orbital make-up of the electronic states", "method": {"name": "r²SCAN, with Löwdin's projections of the states", "program": "our DFT code", "known_error": "In our tests on 61 crystals, our DFT code and VASP agreed within 0.05 eV on a centre and 1 point on a share nine times in ten, but another choice of orbitals often changes a share by 10 to 60% of itself, and typically moves a centre by 0.1 eV, or by 0.3 for an early metal's d and 0.7 for a metal's p."}, "notes": ["Our DFT code projects the states on free atoms' orbitals, made orthogonal by Löwdin's method, and our own script averages over energy, so counts and shares are approximate.", "A shell's centre is the mean energy of the middle 80% of its filled states, over all its element's atoms, and its marks are the means around their 10% and 90% points. Its count includes its share of the bonds, so a formally empty shell has one too.", "In our tests against measurement (in arXiv:1505.05245 and arXiv:2007.11150), r²SCAN put the d states of Zn and Cd 1.6 to 3.2 eV too high.", "Energies are from the Fermi level, and states are counted down to −12 eV, or −17 for La 5d, Zn 3d, Ge 4s and Ge 4p. A shell may have gaps between its marks, so its centre is a mean and needn't be a level. Weight in a distant band can pull a mark far out, and the centre too.", "Densities of states are of both spins, and are converged to about 5%, except beside narrow peaks and in dips. Those at the Fermi level are averaged over about 0.1 eV, so beside a steep edge they take in its tail.", "The rest of the states lies in shells that aren't named, such as most elements' outer s, or in no orbital, as between the atoms. Most metals' empty p shells aren't projected on, so their neighbours' counts and shares take in part of that weight.", "The d shell of La is wide enough to take in part of the neighbours' states, so its weight in the filled states and at the Fermi level can be too high.", "The f shell of La is empty in the free atom, so its count is mixed in from other states, and its weight in the filled states and at the Fermi level depends much on the projection."], "caution": "The crystal's structure or ground state is in some doubt; see the notes after the results.", "values": {"filled_shells": {"La 5d": {"electrons_per_atom": 2.5, "centre_eV": -1.85, "lower_mark_eV": -6.1, "upper_mark_eV": -0.2}, "La 4f": {"electrons_per_atom": 0.1, "centre_eV": -1.45, "lower_mark_eV": -5.0, "upper_mark_eV": -0.2}, "Zn 3d": {"electrons_per_atom": 9.9, "centre_eV": -7.34, "lower_mark_eV": -7.7, "upper_mark_eV": -6.9}, "Ge 4s": {"electrons_per_atom": 1.5, "centre_eV": -8.45, "lower_mark_eV": -9.4, "upper_mark_eV": -4.3}, "Ge 4p": {"electrons_per_atom": 3.4, "centre_eV": -2.18, "lower_mark_eV": -5.1, "upper_mark_eV": -0.8}}, "states_at_the_fermi_level_per_eV_per_atom": 0.66, "mean_states_per_eV_per_atom_in_ranges_from_the_fermi_level": {"−1.5 to 0 eV": 0.64, "−0.3 to 0 eV": 0.6, "0 to 0.3 eV": 0.86, "0 to 1.5 eV": 0.51}, "shares_at_the_fermi_level_percent": {"La 5d": 66, "Ge 4p": 4, "La 4f": 4, "Zn 3d": 1, "the rest": 25}, "states_at_the_fermi_level_per_eV_per_atom_of_its_element": {"La 5d": 1.3, "La 4f": 0.081, "Zn 3d": 0.013, "Ge 4s": 0.012, "Ge 4p": 0.16}}, "structure": {"cell": {"a": 4.28, "b": 4.307, "c": 7.63}, "sites": [["La", "1a", 0, 0, 0], ["La", "1b", 0, 0.5, 0.4764], ["Zn", "1c", 0.5, 0, 0.3257], ["Zn", "1c", 0.5, 0, 0.6558], ["Zn", "1d", 0.5, 0.5, 0.8163], ["Ge", "1d", 0.5, 0.5, 0.1491]], "relaxed_in": "r²SCAN", "starting_structure": "a calculated one from the Alexandria database"}, "ground_state": {"method": "r²SCAN", "program": "our DFT code", "energy_above_hull_meV_per_atom": 32, "magnetic_order": "ferromagnetic", "kind_of_order_is_decided_in_this_method": false}, "notes_on_the_results": {"notes": ["Within 1.5 eV of the Fermi level the density of states, per eV and atom and averaged over about 0.1 eV, is highest (0.93) at +0.20 eV. It stays above half of that from −2.08 to +0.68 eV, which reaches beyond those 1.5 eV. Within 1.5 eV of the Fermi level it is lowest (0.17) at +1.15 eV.", "The remaining notes are on the crystal's structure and ground state.", "Another structure of this formula, one from Alexandria in space group Fmmm, lies 7 meV per atom below the crystal.", "The magnetic order is undecided, since a rougher run with opposed spins, which are slight within the atomic spheres, ended near or below parallel spins and wasn't followed up. DFT often gives a metal weak moments that the real one lacks, so this one's may not be real."]}, "run_times": {"this_property": ["Our DFT code, r²SCAN single point with density of states, 2 runs (6 atoms, 320 k-points, 2,025-point k-mesh for the density of states, spin-polarised): 2.8 to 3.8 min each on 16 vCPUs (Intel Xeon)."]}}